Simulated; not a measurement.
{"formula": "Pb2NiUS5", "space_group": "Cmc2_1", "property": "plasma frequency and Fermi velocity", "method": {"name": "r²SCAN", "program": "The DFT code and BoltzTraP2 26.3.1", "known_error": "In our tests on 28 metals, its plasma frequencies missed the measured ones by 13% in the median and were mostly too high, most of all in the magnets Fe and FeSn, at 1.7 and 2.6 times the measured."}, "notes": ["BoltzTraP2 interpolated the bands from 273 irreducible k-points. The sums over the Fermi surface are at 300 K, without spin–orbit coupling. The plasma frequency is Drude's, unscreened. All electrons are taken to have one mean free path λ, which isn't calculated. Correlations that make electrons heavier are left out.", "In reality an actinide's 5f bands are much changed by spin–orbit coupling and by correlation, which are left out, so these figures are only a rough guide wherever those bands reach the Fermi level.", "These are the figures of the magnetic order that is given, and can change much with that order.", "The remaining notes are on the crystal's structure and ground state.", "A partly filled 5f shell has several states in r²SCAN, and a calculation can end in one that is up to 0.1 eV per atom above the lowest, with another gap and another ranking of the magnetic orders.", "The ground state's moments on uranium are the spins alone, without the orbital moments that spin–orbit coupling brings. The real moments on uranium, and their order, may be quite different, or they may vanish.", "r²SCAN puts the filled 5f levels of uranium too high and the empty ones too low, which can close a gap, and then makes its magnetic order unreliable.", "Without a U, r²SCAN can turn an insulating sulfide or selenide with moments into a metal, as r²SCAN did GaV₄S₈ in our tests, though most such metals had no gap in HSE06 either.", "r²SCAN can give a metal moments that are too large, or that the real one lacks, and can choose the wrong order."], "caution": "Some of these results are doubtful; see the notes after them.", "structure": {"cell": {"a": 4.031, "b": 17.033, "c": 12.351}, "sites": [["Pb", "4a", 0, 0.0986, 0], ["Pb", "4a", 0, 0.113, 0.3419], ["Ni", "4a", 0, 0.4377, 0.2239], ["U", "4a", 0, 0.1983, 0.6451], ["S", "4a", 0, 0.0419, 0.6424], ["S", "4a", 0, 0.2937, 0.0022], ["S", "4a", 0, 0.3103, 0.2861], ["S", "4a", 0, 0.3542, 0.6611], ["S", "4a", 0, 0.5013, 0.8871]], "relaxed_in": "r²SCAN", "starting_structure": "a calculated one from the Alexandria database"}, "values": {"plasma_frequency_eV": 0.86, "rms_fermi_velocity_1e5_m_per_s": 1.3, "resistivity_times_mean_free_path_1e-16_ohm_m2": 95.9, "lowest_plasma_frequency_eV": 0.29, "highest_plasma_frequency_eV": 1.42, "resistivity_times_mean_free_path_along_best_axis_1e-16_ohm_m2": 37.3, "resistivity_times_mean_free_path_along_worst_axis_1e-16_ohm_m2": 573, "spin_polarisation_of_current_percent": 100}, "ground_state": {"method": "r²SCAN", "program": "dft", "energy_above_hull_meV_per_atom": 46, "magnetic_order": "ferrimagnetic", "kind_of_order_is_decided_in_this_method": false}, "notes_on_the_results": {"notes": ["The plasma frequency is 1.42 eV along a, 0.36 along b and 0.29 along c, with a root mean square of 0.86.", "The resistivity times λ is 37.3 × 10⁻¹⁶ Ω m² along a, 372 along b and 573 along c, with a harmonic mean of 95.9.", "The mean plasma frequency is 0.00 eV for the spin of the positive moments and 0.86 eV for the spin of the negative moments, which add in squares. In these sums the two spins have 0.00 and 0.40 states per eV and atom. With one relaxation time, the current's spin polarisation is 100%, in favour of the spin of the negative moments.", "Its free electrons move almost only along one direction. Such a metal often opens a gap by a Peierls distortion, which needs a larger cell or less symmetry than the relaxation allows.", "The remaining notes are on the crystal's structure and ground state.", "The magnetic order is undecided, since the lowest states are too close to rank with confidence."]}, "run_times": {"this_property": ["r²SCAN single point with band energies, 5 runs (18 atoms, 192 k-points, spin-polarised): from 1.9 min (bands at 48 k-points) to 4.0 min (bands at 320 k-points) on 16 vCPUs (Intel Xeon), summing to 14 min.", "BoltzTraP2, band interpolation and Boltzmann transport, 3 runs (18 atoms, 10 bands): from 3 s (48 irreducible k-points) to 4 s (106 irreducible k-points) on 4 vCPUs (AMD EPYC), summing to 10 s.", "Together these used 3.9 vCPU-hours."]}}